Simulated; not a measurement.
{"formula": "SrSnO3", "space_group": "Pnma", "property": "core-level shift in X-ray photoemission", "of": {"line": "Sr 3d", "reference": "strontium, in space group 225"}, "method": {"name": "r²SCAN without spin–orbit coupling, with a core electron taken out of one atom in a supercell of 80 atoms, and the valence electrons relaxed (ΔSCF). Our own script subtracts the reference crystal's result", "program": "VASP 6.6.1, with our DFT code and pydefect 0.10.1 for a charged supercell's images", "known_error": "In our tests on 16 lines of oxides with a gap, 11 shifts were 0.4 to 1.5 eV above the measured ones, by 1.1 on average, and the others, which were Ti's and those of the narrow-gap Bi₂O₂Se, were up to 0.8 below them."}, "notes": ["The hole leaves the supercell charged. The screening part includes a correction of +0.51 eV for its periodic images, with the electrons' permittivity of 4.0 that our DFT code gives in r²SCAN.", "Counted from the valence band's top, as the known error's measurements of such crystals are too, a shift tells as much of that top as of the atom's charge. Counted from the Fermi level, as most spectra are, the line would lie higher by up to that top's real distance from the conduction band. The top is r²SCAN's, whose error differs between kinds of state, so a small shift between two crystals with unlike tops may be the functional's.", "A positive shift is a higher binding energy than the reference's. The initial-state part is from the level's depth in the ground state, and the screening part is positive where the hole is screened less well than in the reference. Satellites, vibrations and surfaces are left out.", "The level's depth is from the crystal's own cell, and the screening part from two runs of the supercell with the same settings, with the hole and without. There the hole's atom is a species of its own, and the others may have softer PAW files.", "The reference was calculated at its measured structure.", "The remaining notes are on the crystal's structure and ground state.", "The gap in r²SCAN is typically 20 to 30% too narrow, by our tests."], "values": {"binding_energy_from_the_valence_band_top_eV": 131.03, "binding_energy_shift_eV": -3.17, "initial_state_part_eV": -4.92, "screening_part_eV": 1.75, "counted_from": "the valence band's top", "reference_counted_from": "the Fermi level"}, "structure": {"cell": {"a": 5.73, "b": 8.087, "c": 5.721}, "sites": [["Sr", "4c", 0.0268, 0.25, 0.4944], ["Sn", "4a", 0, 0, 0], ["O", "4c", 0.4865, 0.25, 0.5673], ["O", "8d", 0.2178, 0.5354, 0.7174]], "relaxed_in": "r²SCAN", "starting_structure": "a measured one from the Crystallography Open Database"}, "ground_state": {"method": "r²SCAN", "program": "our DFT code", "energy_above_hull_meV_per_atom": 0, "magnetic_order": "none"}, "run_times": {"this_property": ["Our DFT code, r²SCAN DFPT permittivity and Born charges with their ground state (20 atoms, 72 k-points, further k-points of its own for the field's response): 18 s on 16 vCPUs (AMD EPYC).", "pydefect, image-charge correction: 1 s on 4 vCPUs (Intel Xeon).", "Its runs, timed or not, include those on its reference."]}}